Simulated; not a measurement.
{"formula": "InH3Br6", "space_group": "R-3", "property": "orbital make-up of the electronic states", "method": {"name": "r²SCAN+rVV10, with Löwdin's projections of the states", "program": "our DFT code", "known_error": "In our tests on 61 crystals, our DFT code and VASP agreed within 0.05 eV on a centre and 1 point on a share nine times in ten, but another choice of orbitals often changes a share by 10 to 60% of itself, and typically moves a centre by 0.1 eV, or by 0.3 for an early metal's d and 0.7 for a metal's p."}, "notes": ["Our DFT code projects the states on free atoms' orbitals, made orthogonal by Löwdin's method, and our own script averages over energy, so counts and shares are approximate.", "A shell's centre is the mean energy of the middle 80% of its filled states, over all its element's atoms, and its marks are the means around their 10% and 90% points. Its count includes its share of the bonds, so a formally empty shell has one too.", "Energies are from the valence-band top, and states are counted down to −12 eV, or −17 for In 5s, In 5p and Br 4p. A shell may have gaps between its marks, so its centre is a mean and needn't be a level. Weight in a distant band can pull a mark far out, and the centre too.", "The shares of the highest filled and the lowest empty state are means over any states that are degenerate with them. Those within 0.3 eV can differ, since a flatter band nearby can outweigh that state.", "The rest of the states lies in shells that aren't named, such as most elements' outer s, or in no orbital, as between the atoms.", "These states are calculated without spin–orbit coupling, which would split Br 4p and In 5p.", "The remaining notes are on the crystal's structure and ground state.", "The gap of a halide in r²SCAN+rVV10 is typically 25 to 35% too narrow, by our tests."], "values": {"filled_shells": {"In 5s": {"electrons_per_atom": 0.9, "centre_eV": -5.53, "lower_mark_eV": -13.1, "upper_mark_eV": -4.0}, "In 5p": {"electrons_per_atom": 1.5, "centre_eV": null, "lower_mark_eV": null, "upper_mark_eV": -1.9}, "H 1s": {"electrons_per_atom": 0.6, "centre_eV": -4.77, "lower_mark_eV": -5.3, "upper_mark_eV": -4.0}, "Br 4p": {"electrons_per_atom": 5.3, "centre_eV": -1.34, "lower_mark_eV": -4.4, "upper_mark_eV": -0.2}}, "shares_within_0.3_eV_of_the_valence_band_top_percent": {"Br 4p": 99, "the rest": 1}, "shares_within_0.3_eV_of_the_conduction_band_bottom_percent": {"In 5s": 50, "Br 4p": 42, "H 1s": 1, "the rest": 8}, "shares_of_the_highest_filled_state_percent": {"Br 4p": 99}, "shares_of_the_lowest_empty_state_percent": {"In 5s": 51, "Br 4p": 37, "H 1s": 3, "the rest": 9}}, "structure": {"cell": {"a": 12.395, "c": 11.588}, "sites": [["In", "3a", 0, 0, 0], ["In", "3b", 0, 0, 0.5], ["H", "18f", 0.0895, 0.1815, 0.2471], ["Br", "18f", 0.0116, 0.1851, 0.3692], ["Br", "18f", 0.0195, 0.8288, 0.1272]], "relaxed_in": "r²SCAN+rVV10", "starting_structure": "a calculated one from the Alexandria database"}, "ground_state": {"method": "r²SCAN+rVV10", "program": "our DFT code", "energy_above_hull_meV_per_atom": 54, "magnetic_order": "none"}, "notes_on_the_results": {"notes": ["Part of In 5p lies far down, among the s bands, which pull its lower mark down to −14.2 eV, and can pull its centre too, which comes out at −6.00 eV, so neither is given as a value."]}, "run_times": {"this_property": ["Our DFT code, r²SCAN+rVV10 single point with density of states (20 atoms, 4×4×4 k-mesh, 7×7×7 k-mesh for the density of states): 37 s on 16 vCPUs (Intel Xeon)."]}}